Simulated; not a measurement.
{"material": "P4/mmm CuAu(101) on P-3m1 Mg₃Nb₆O₁₁(01-12)", "family": "metals on semiconductors and insulators", "design": {"substrate": "Mg3Nb6O11", "film": "CuAu", "fit": 1}, "method": "One abrupt interface between two stoichiometric slabs in vacuum, at 0 K, with the film strained to the substrate. Indices are on the axes of each space group's standard setting. Each crystal was relaxed beforehand in r²SCAN+rVV10 in VASP. The learned potential PET-MAD ranked its faces and endings, and with D3 chose the arrangement, and but for magnetic metals and some other magnets set the film's thinning and inner displacements and each slab's far face, which DFT holds as they are. r²SCAN+rVV10 in our DFT code (PAW, 480 eV, dipole correction) relaxed up to 6 Å on each side of the interface, and the same atoms of each slab alone, for up to three pairs of endings. The values are those of the pair with the highest work of separation less the cost of its two cuts, which is the potential's less what the bare slabs gain in DFT. Band edges are those of the unstrained bulk crystals in HSE06, plus any spin–orbit shift from r²SCAN in VASP, lined up by the atoms' potentials in each slab's middle, and followed to the interface along any field there.", "check_against_measurements": {"summary": "The barriers were compared with published measurements on 249 pairs, whatever face was measured and with a pair's two barriers related by its measured gap, and were 0.45 eV off for electrons and 0.53 for holes (root mean square), with the largest misses on wide gaps. Their differences between two substrates under one metal beat predicting none, though for electrons only narrowly without the gaps of over 5 eV, but those between two metals on one substrate didn't: they were 0.44 eV off against 0.38, though 70% of those measured at 0.2 eV or more had the right sign. The works were compared with those of 62 pairs, mostly from liquid drops on ceramics or glass and then raised by 28% (the median by which the solid metals' calculated surface energies exceed their liquids' measured surface tensions), and were 0.76 J/m² too high on average, most of all on nitrides, SiC and diamond, and their differences were worse than predicting none (1.04 against 0.54 J/m²). The dipole is unchecked. Where two metals' barriers were calculated to differ by 0.65 eV or more, the measured difference was typically a third of that, so a ranking of metals is the calculation's, and may not hold in real contacts. The 25 electron barriers that were calculated at 0.6 eV or less, with 1.5 eV or more for holes, were 0.5 eV too low on average. About a fifth of the library was added after this comparison: most of its magnets, ordered alloys and semimetals, every crystal of over 24 atoms, and those with Pr, Nd or a noble gas. Eleven electron barriers with those metals, seven of them Cr's, were then 0.77 eV off, or 0.43 without Cr on BN, which was 2.2 eV too low. Three more were stopped unfinished.", "properties": {"electron barrier": {"bar": "missed, with an error in a change of substrate of 0.63 eV, against a bar of 0.40 and 1.31 for predicting no change", "least_change_taken_as_resolved": "0.65 eV"}, "hole barrier": {"bar": "missed, with an error in a change of substrate of 0.80 eV, against a bar of 0.40 and 1.71 for predicting no change", "least_change_taken_as_resolved": "0.8 eV"}}, "failed": {"a barrier's change between two metals on one substrate": "an error of 0.44 eV, against a bar of 0.40 and 0.38 for predicting no change", "work of separation": "an error in a change of 1.04 J/m², against a bar of 0.45 and 0.54 for predicting no change"}}, "warnings": ["Nothing tests how far the two crystals would react in time, or whether this interface could be grown. Other faces, endings or oxygen contents can give very different values."], "caution": "Some of these results are doubtful; see the notes after them.", "substrate": {"formula": "Mg3Nb6O11", "space_group": "P-3m1", "face": "(01-12)", "cells_in_the_ending": 1, "outer_planes_before_relaxing": "O, NbO₂ at 0.5 Å, MgNb₂O₂ at 1.0 Å, MgO at 1.5 Å (the cut goes through a plane of O₂, and leaves it partly filled, with O)", "on_the_relaxed_bare_face": "each element's outermost atom lies at a depth of 0.0 Å for O, 0.9 Å for Nb and 1.4 Å for Mg", "hse06_gap_eV": 1.18, "r2scan_rvv10_gap_without_spin_orbit_coupling_eV": 0.48, "spin_orbit_coupling_included": true, "bare_ionisation_energy_eV": 3.84, "bare_electron_affinity_eV": 2.65}, "film": {"formula": "CuAu", "space_group": "P4/mmm", "face": "(101)", "cells_in_the_ending": 1, "outer_planes_before_relaxing": "CuAu, CuAu at 2.2 Å", "on_the_relaxed_bare_face": "each element's outermost atom lies at a depth of 0.0 Å for Au and 0.1 Å for Cu", "note": "The lattice lengths are the unstrained crystal's, and the bare levels the strained film's.", "bare_work_function_eV": 5.07}, "fit": "6 cells of CuAu(101) on 1 of Mg₃Nb₆O₁₁(01-12), with [010] along [2-1-10], in 77.4 Å² and 232 atoms; the film is strained by +4.1% and −4.7% in the plane and −0.6% along its normal", "values": {"electron_barrier_eV": 0.51, "hole_barrier_eV": 0.67, "work_of_separation_J_per_m2": 1.88, "shortest_distance_across_A": 2.03, "interface_dipole_eV": 1.9}, "standard_errors": {}, "definitions": {"electron_barrier_eV": "The substrate's conduction edge less the Fermi level.", "hole_barrier_eV": "The Fermi level less the substrate's valence edge.", "work_of_separation_J_per_m2": "The energy to part the interface into two relaxed slabs, with the film still strained.", "shortest_distance_across_A": "The shortest distance between an atom of the substrate and one of the film.", "interface_dipole_eV": "How far joining raises the film's levels against the substrate's, from where a common vacuum level puts them."}, "search": ["the learned potential PET-MAD, with D3's dispersion, relaxed 32 placings, and has a work of separation of 1.87 J/m² for this one", "Mg₃Nb₆O₁₁ ends, before relaxing and in one cell of its face, in O, NbO₂ at 0.5 Å, MgNb₂O₂ at 1.0 Å, MgO at 1.5 Å (the cut goes through a plane of O₂, and leaves it partly filled, with O)", "CuAu ends, before relaxing and in one cell of its face, in CuAu, CuAu at 2.2 Å", "CuAu's (101) is (111) on the fcc-like axes that are often used for it"], "other_endings": [], "bonding": "shortest distance across 2.03 Å (Cu–O, the film's atom first); contacts within 1.17 times their covalent radii and 0.7 Å of both atoms' shortest: Cu–O 3.9 per nm² at 2.03–2.15 Å, Cu–Nb 6.5 per nm² at 2.56–2.78 Å, Au–Nb 5.2 per nm² at 2.75–2.85 Å, Au–Mg 3.9 per nm² at 2.83–3.15 Å", "structure": {"cell_A": [[6.031, 0.0, 0.0], [0.0, 12.828, 0.0], [0.0, 0.0, 50.4]], "symbols": "O Nb O O O O Mg Nb Nb Mg O Nb Nb Mg O O O O Nb O O Nb O O O O Mg Nb Nb Mg O Nb Nb Mg O O O O Nb O O Nb O O O O Mg Nb Nb Mg O Nb Nb Mg O O O O Nb O O Nb O O O O Mg Nb Nb Mg O Nb Nb Mg O O O O Nb O O Nb O O O O Mg Nb Nb Mg O Nb Nb Mg O O O O Nb O O Nb O O O O Mg Nb Nb Mg O Nb Nb Mg O O O O Nb O O Nb O O O O Mg Nb Nb Mg O Nb Nb Mg O O O O Nb O O Nb O O O O Mg Nb Nb Mg O Nb Nb Mg O O O O Nb O Cu Au Cu Au Cu Au Cu Au Cu Au Cu Au Cu Au Cu Au Cu Au Cu Au Cu Au Cu Au Cu Au Cu Au Cu Au Cu Au Cu Au Cu Au Cu Au Cu Au Cu Au Cu Au Cu Au Cu Au Cu Au Cu Au Cu Au Cu Au Cu Au Cu Au Cu Au Cu Au Cu Au Cu Au Cu Au Cu Au", "substrate_atoms": 160, "positions_from_the_learned_potential_A": [[4.23, 0.02, 6.81], [3.43, 1.43, 7.64], [5.87, 7.95, 7.22], [2.78, 7.93, 7.51], [4.62, 2.85, 7.81], [1.88, 2.59, 7.63], [0.03, 6.27, 8.13], [1.24, 9.32, 7.95], [4.45, 9.07, 8.03], [3.07, 4.15, 8.34], [3.0, 10.58, 8.14], [4.8, 11.73, 8.62], [1.49, 11.81, 8.93], [0.26, 2.42, 8.8], [1.62, 5.46, 8.82], [4.42, 5.56, 8.83], [3.1, 0.52, 9.28], [0.12, 0.47, 9.23], [2.97, 6.94, 9.47], [1.4, 8.35, 9.78], [4.49, 8.43, 9.89], [6.01, 9.9, 10.25], [3.02, 3.51, 10.29], [0.04, 3.5, 10.45], [1.43, 11.3, 10.87], [4.6, 11.35, 10.7], [3.03, 1.65, 10.93], [4.41, 4.95, 10.9], [1.64, 4.95, 10.92], [6.0, 12.73, 11.34], [6.02, 6.28, 11.3], [1.61, 7.58, 11.83], [4.39, 7.57, 11.85], [3.08, 10.94, 11.93], [4.62, 1.27, 11.93], [1.4, 1.27, 11.92], [6.01, 9.03, 12.26], [3.02, 9.02, 12.4], [0.0, 2.68, 12.53], [4.52, 4.15, 12.88], [1.51, 4.15, 12.88], [3.02, 5.63, 13.23], [0.0, 12.11, 13.36], [3.02, 12.08, 13.51], [4.43, 7.03, 13.82], [1.6, 7.03, 13.82], [0.0, 10.19, 13.85], [1.4, 0.71, 13.94], [4.63, 0.71, 13.94], [3.02, 8.44, 14.4], [3.02, 2.03, 14.4], [4.63, 3.34, 14.86], [1.4, 3.34, 14.86], [6.03, 6.69, 14.95], [1.6, 9.85, 14.97], [4.43, 9.85, 14.97], [3.02, 4.8, 15.28], [0.0, 4.77, 15.44], [3.02, 11.25, 15.56], [1.51, 12.73, 15.91], [4.52, 12.73, 15.91], [6.03, 1.37, 16.26], [3.02, 7.86, 16.39], [6.03, 7.83, 16.54], [1.41, 2.78, 16.86], [4.62, 2.78, 16.86], [3.02, 5.93, 16.88], [4.41, 9.28, 16.97], [1.62, 9.28, 16.97], [0.0, 4.19, 17.43], [0.0, 10.6, 17.43], [1.62, 11.92, 17.89], [4.41, 11.92, 17.89], [3.02, 2.44, 17.98], [4.62, 5.6, 18.0], [1.41, 5.6, 18.0], [0.0, 0.54, 18.32], [3.02, 0.52, 18.47], [0.0, 7.0, 18.59], [4.52, 8.47, 18.94], [1.51, 8.47, 18.94], [3.02, 9.95, 19.29], [0.0, 3.6, 19.42], [3.02, 3.58, 19.57], [4.43, 11.35, 19.89], [1.6, 11.35, 19.89], [0.0, 1.68, 19.91], [1.4, 5.03, 20.0], [4.63, 5.03, 20.0], [3.02, 12.76, 20.46], [3.02, 6.35, 20.46], [4.63, 7.67, 20.92], [1.4, 7.67, 20.92], [6.03, 11.01, 21.01], [1.6, 1.34, 21.03], [4.43, 1.34, 21.03], [3.02, 9.12, 21.35], [0.0, 9.09, 21.5], [3.02, 2.74, 21.63], [1.51, 4.22, 21.98], [4.52, 4.22, 21.98], [6.03, 5.69, 22.33], [3.02, 12.18, 22.45], [6.03, 12.15, 22.6], [1.41, 7.1, 22.92], [4.62, 7.1, 22.92], [3.02, 10.25, 22.94], [4.41, 0.77, 23.03], [1.62, 0.77, 23.03], [0.0, 8.51, 23.49], [0.0, 2.09, 23.49], [1.62, 3.41, 23.95], [4.41, 3.41, 23.95], [3.02, 6.76, 24.04], [4.62, 9.92, 24.06], [1.41, 9.92, 24.06], [0.0, 4.86, 24.38], [3.02, 4.84, 24.53], [0.0, 11.32, 24.66], [4.52, 12.79, 25.01], [1.51, 12.79, 25.01], [3.02, 1.44, 25.36], [0.0, 7.92, 25.48], [3.03, 7.9, 25.66], [4.42, 2.85, 25.94], [1.61, 2.85, 25.95], [0.01, 6.0, 25.99], [1.4, 9.35, 26.06], [4.64, 9.36, 26.06], [3.02, 4.26, 26.54], [3.02, 10.67, 26.52], [4.65, 12.0, 27.01], [1.4, 12.0, 27.01], [6.02, 2.49, 27.04], [1.6, 5.67, 27.1], [4.43, 5.66, 27.12], [3.02, 0.61, 27.39], [0.02, 0.57, 27.44], [3.03, 7.07, 27.72], [1.5, 8.54, 28.04], [4.54, 8.54, 28.05], [0.01, 10.02, 28.38], [3.01, 3.7, 28.54], [5.96, 3.64, 28.65], [1.41, 11.41, 29.0], [4.63, 11.42, 29.0], [3.08, 1.77, 28.98], [4.4, 5.14, 29.14], [1.62, 5.14, 29.1], [6.03, 12.6, 29.94], [6.03, 6.46, 29.54], [1.6, 7.77, 30.05], [4.42, 7.76, 30.07], [3.02, 11.14, 30.17], [4.79, 1.42, 29.79], [1.43, 1.34, 29.94], [6.03, 9.14, 30.33], [3.01, 9.19, 30.41], [0.13, 2.58, 30.41], [1.02, 4.29, 30.81], [3.0, 2.65, 43.48], [4.51, 4.79, 43.59], [3.0, 4.87, 41.4], [4.51, 2.73, 41.31], [3.0, 2.83, 39.17], [4.51, 4.97, 39.17], [3.02, 5.05, 36.93], [4.52, 2.92, 37.04], [3.11, 2.99, 34.87], [4.48, 5.17, 34.69], [3.11, 5.67, 31.37], [4.26, 3.33, 32.33], [3.0, 11.2, 43.48], [4.51, 0.52, 43.59], [3.0, 0.59, 41.4], [4.51, 11.28, 41.31], [3.0, 11.39, 39.17], [4.51, 0.7, 39.17], [2.98, 0.77, 37.05], [4.5, 11.44, 36.96], [2.99, 11.53, 34.68], [4.49, 0.81, 34.93], [3.11, 0.94, 32.68], [4.55, 11.66, 32.49], [3.0, 6.92, 43.48], [4.51, 9.07, 43.59], [3.0, 9.15, 41.4], [4.51, 7.01, 41.31], [3.0, 7.11, 39.17], [4.51, 9.25, 39.17], [3.0, 9.32, 36.91], [4.51, 7.2, 37.03], [2.99, 7.31, 34.92], [4.53, 9.43, 34.69], [2.98, 9.49, 32.5], [4.55, 7.28, 32.78], [6.02, 2.65, 43.48], [1.49, 4.79, 43.59], [6.02, 4.87, 41.4], [1.49, 2.73, 41.31], [6.02, 2.83, 39.17], [1.49, 4.97, 39.17], [6.0, 5.06, 36.93], [1.48, 2.94, 36.98], [5.88, 3.01, 34.79], [1.52, 5.11, 34.73], [6.01, 5.18, 32.4], [1.54, 2.98, 32.88], [6.02, 11.2, 43.48], [1.49, 0.52, 43.59], [6.02, 0.59, 41.4], [1.49, 11.28, 41.31], [6.02, 11.39, 39.17], [1.49, 0.7, 39.17], [6.03, 0.76, 37.03], [1.5, 11.45, 36.95], [6.02, 11.55, 34.75], [1.49, 0.85, 34.86], [5.84, 1.07, 32.75], [1.44, 11.75, 32.5], [6.02, 6.92, 43.48], [1.49, 9.07, 43.59], [6.02, 9.15, 41.4], [1.49, 7.01, 41.31], [6.02, 7.11, 39.17], [1.49, 9.25, 39.17], [6.03, 9.32, 36.93], [1.5, 7.17, 37.04], [0.01, 7.27, 34.93], [1.47, 9.43, 34.69], [0.03, 9.49, 32.38], [1.51, 7.23, 32.76]], "relaxed_positions_A": [[4.23, 0.02, 6.81], [3.43, 1.43, 7.64], [5.87, 7.95, 7.22], [2.78, 7.93, 7.51], [4.62, 2.85, 7.81], [1.88, 2.59, 7.63], [0.03, 6.27, 8.13], [1.24, 9.32, 7.95], [4.45, 9.07, 8.03], [3.07, 4.15, 8.34], [3.0, 10.58, 8.14], [4.8, 11.73, 8.62], [1.49, 11.81, 8.93], [0.26, 2.42, 8.8], [1.62, 5.46, 8.82], [4.42, 5.56, 8.83], [3.1, 0.52, 9.28], [0.12, 0.47, 9.23], [2.97, 6.94, 9.47], [1.4, 8.35, 9.78], [4.49, 8.43, 9.89], [6.01, 9.9, 10.25], [3.02, 3.51, 10.29], [0.04, 3.5, 10.45], [1.43, 11.3, 10.87], [4.6, 11.35, 10.7], [3.03, 1.65, 10.93], [4.41, 4.95, 10.9], [1.64, 4.95, 10.92], [6.0, 12.73, 11.34], [6.02, 6.28, 11.3], [1.61, 7.58, 11.83], [4.39, 7.57, 11.85], [3.08, 10.94, 11.93], [4.62, 1.27, 11.93], [1.4, 1.27, 11.92], [6.01, 9.03, 12.26], [3.02, 9.02, 12.4], [0.0, 2.68, 12.53], [4.52, 4.15, 12.88], [1.51, 4.15, 12.88], [3.02, 5.63, 13.23], [0.0, 12.11, 13.36], [3.02, 12.08, 13.51], [4.43, 7.03, 13.82], [1.6, 7.03, 13.82], [0.0, 10.19, 13.85], [1.4, 0.71, 13.94], [4.63, 0.71, 13.94], [3.02, 8.44, 14.4], [3.02, 2.03, 14.4], [4.63, 3.34, 14.86], [1.4, 3.34, 14.86], [6.03, 6.69, 14.95], [1.6, 9.85, 14.97], [4.43, 9.85, 14.97], [3.02, 4.8, 15.28], [0.0, 4.77, 15.44], [3.02, 11.25, 15.56], [1.51, 12.73, 15.91], [4.52, 12.73, 15.91], [6.03, 1.37, 16.26], [3.02, 7.86, 16.39], [6.03, 7.83, 16.54], [1.41, 2.78, 16.86], [4.62, 2.78, 16.86], [3.02, 5.93, 16.88], [4.41, 9.28, 16.97], [1.62, 9.28, 16.97], [0.0, 4.19, 17.43], [0.0, 10.6, 17.43], [1.62, 11.92, 17.89], [4.41, 11.92, 17.89], [3.02, 2.44, 17.98], [4.62, 5.6, 18.0], [1.41, 5.6, 18.0], [0.0, 0.54, 18.32], [3.02, 0.52, 18.47], [0.0, 7.0, 18.59], [4.52, 8.47, 18.94], [1.51, 8.47, 18.94], [3.02, 9.95, 19.29], [0.0, 3.6, 19.42], [3.02, 3.58, 19.57], [4.43, 11.35, 19.89], [1.6, 11.35, 19.89], [0.0, 1.68, 19.91], [1.4, 5.03, 20.0], [4.63, 5.03, 20.0], [3.02, 12.76, 20.46], [3.02, 6.35, 20.46], [4.63, 7.67, 20.92], [1.4, 7.67, 20.92], [6.03, 11.01, 21.01], [1.6, 1.34, 21.03], [4.43, 1.34, 21.03], [3.02, 9.12, 21.35], [0.0, 9.09, 21.5], [3.02, 2.74, 21.63], [1.51, 4.22, 21.98], [4.52, 4.22, 21.98], [6.03, 5.69, 22.33], [3.02, 12.18, 22.45], [6.03, 12.15, 22.6], [1.41, 7.1, 22.92], [4.62, 7.1, 22.92], [3.02, 10.25, 22.94], [4.41, 0.77, 23.03], [1.62, 0.77, 23.03], [0.0, 8.51, 23.49], [0.0, 2.09, 23.49], [1.62, 3.41, 23.95], [4.41, 3.41, 23.95], [3.02, 6.76, 24.04], [4.62, 9.92, 24.06], [1.41, 9.92, 24.06], [0.0, 4.86, 24.38], [3.02, 4.84, 24.53], [0.0, 11.32, 24.66], [4.52, 12.79, 25.01], [1.51, 12.79, 25.01], [3.02, 1.44, 25.36], [0.0, 7.92, 25.48], [3.03, 7.87, 25.67], [4.41, 2.85, 25.95], [1.61, 2.85, 25.96], [-0.01, 6.0, 26.0], [1.41, 9.34, 26.06], [4.64, 9.35, 26.06], [3.01, 4.27, 26.55], [3.02, 10.66, 26.51], [4.65, 11.99, 26.99], [1.4, 11.99, 26.99], [6.02, 2.46, 27.03], [1.6, 5.69, 27.13], [4.43, 5.66, 27.16], [3.02, 0.61, 27.38], [0.01, 0.56, 27.49], [3.03, 7.08, 27.73], [1.52, 8.53, 28.03], [4.54, 8.53, 28.03], [0.02, 10.0, 28.37], [2.96, 3.73, 28.57], [5.93, 3.64, 28.61], [1.42, 11.41, 28.98], [4.63, 11.4, 28.98], [3.06, 1.78, 28.96], [4.41, 5.13, 29.18], [1.55, 5.12, 29.11], [6.04, 12.67, 29.77], [6.02, 6.54, 29.46], [1.65, 7.75, 30.07], [4.45, 7.8, 30.08], [3.02, 11.14, 30.15], [4.75, 1.44, 29.83], [1.4, 1.4, 29.91], [6.08, 9.11, 30.32], [3.04, 9.2, 30.41], [0.08, 2.59, 30.45], [0.75, 4.4, 30.79], [2.98, 2.22, 43.49], [4.48, 4.37, 43.6], [2.97, 4.45, 41.41], [4.48, 2.31, 41.32], [2.98, 2.41, 39.18], [4.48, 4.55, 39.18], [3.01, 4.8, 36.94], [4.49, 2.64, 37.05], [3.12, 2.96, 34.84], [4.47, 5.16, 34.7], [3.11, 5.79, 31.29], [4.09, 3.49, 32.24], [2.98, 10.78, 43.49], [4.48, 0.09, 43.6], [2.97, 0.17, 41.41], [4.48, 10.86, 41.32], [2.98, 10.96, 39.18], [4.48, 0.27, 39.18], [2.91, 0.53, 37.05], [4.47, 11.23, 36.93], [2.91, 11.49, 34.68], [4.44, 0.71, 34.96], [3.12, 1.03, 32.68], [4.51, 11.69, 32.49], [2.98, 6.5, 43.49], [4.48, 8.64, 43.6], [2.97, 8.72, 41.41], [4.48, 6.58, 41.32], [2.98, 6.69, 39.18], [4.48, 8.82, 39.18], [2.99, 9.07, 36.92], [4.49, 6.94, 37.04], [2.98, 7.29, 34.96], [4.52, 9.42, 34.69], [2.95, 9.55, 32.53], [4.53, 7.34, 32.78], [5.99, 2.22, 43.49], [1.47, 4.37, 43.6], [5.99, 4.45, 41.41], [1.47, 2.31, 41.32], [5.99, 2.41, 39.18], [1.47, 4.55, 39.18], [5.96, 4.8, 36.94], [1.46, 2.72, 36.97], [5.81, 2.96, 34.82], [1.49, 5.07, 34.75], [6.0, 5.21, 32.47], [1.44, 2.98, 32.89], [5.99, 10.78, 43.49], [1.47, 0.09, 43.6], [5.99, 0.17, 41.41], [1.47, 10.86, 41.32], [5.99, 10.96, 39.18], [1.47, 0.27, 39.18], [6.04, 0.52, 37.01], [1.48, 11.18, 36.96], [6.04, 11.53, 34.74], [1.47, 0.84, 34.83], [5.75, 1.12, 32.77], [1.42, 11.81, 32.45], [5.99, 6.5, 43.49], [1.47, 8.64, 43.6], [5.99, 8.72, 41.41], [1.47, 6.58, 41.32], [5.99, 6.69, 39.18], [1.47, 8.82, 39.18], [5.98, 9.08, 36.95], [1.47, 6.92, 37.05], [-0.01, 7.24, 34.95], [1.44, 9.38, 34.7], [0.03, 9.54, 32.34], [1.51, 7.26, 32.78]], "largest_force_eV_per_A": 0.043}, "notes_on_the_results": {"known_limit": "Against measurements of liquid metals on crystals with a gap, this method's works of separation did worse than predicting no change. They are those of ideal, clean faces, and can be many times the measured ones, above all on diamond, SiC and nitrides. ", "warnings": ["The slab of Mg₃Nb₆O₁₁ carries a field, by which its levels are put 0.13 eV higher at the interface than in its middle. The values are less sure for that.", "Alone, the slab of Mg₃Nb₆O₁₁ has states deep in its gap, as a face that isn't fully reconstructed does. Its bare levels, the dipole and the work may therefore be far from a real surface's, and so may the line-up where the crystals hardly bond.", "The joined cell has rearranged, moving an atom of Cu in CuAu by 1.3 Å, and another search could end elsewhere.", "The calculated cell of CuAu differs in shape from its measured one by over 5%, so the fit and the strains may not be the real crystal's."]}, "run_times": ["structure search with the learned potential PET-MAD and D3 (232 atoms): 535 s on 16 vCPUs (AMD EPYC).", "r²SCAN+rVV10 potentials and edges of a bulk crystal in our DFT code (20 atoms): 6 s on 16 vCPUs (AMD EPYC).", "HSE06 band edges of a bulk crystal in our DFT code (20 atoms): 12 s on 16 vCPUs (AMD EPYC).", "r²SCAN+rVV10 relaxation of a slab in our DFT code, 4 runs (72 to 232 atoms): 140 to 3,900 s each on 16 vCPUs (AMD EPYC).", "r²SCAN+rVV10 single point of a slab in our DFT code (232 atoms): 1,000 s on 60 vCPUs (Intel Xeon).", "r²SCAN+rVV10 single point of a slab in our DFT code, 2 runs (72 to 160 atoms): 227 to 399 s each on 16 vCPUs (AMD EPYC)."]}